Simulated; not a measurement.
{"formula": "C16H8S4Se4", "space_group": "P-1", "property": "effective masses", "method": {"name": "r²SCAN+rVV10 without spin–orbit coupling or phonons, as the bare bands' conductivity masses, averaged over each edge's carriers at 300 K", "program": "The DFT code and BoltzTraP2 26.3.1"}, "notes": ["A carrier's mass is the harmonic mean over directions.", "The distance to the next band is the least at one k-point, among the states within 0.1 eV of the edge.", "Coordinates of k are in the reciprocal axes of the conventional cell.", "The remaining notes are on the crystal's structure and ground state.", "In a crystal of molecules, the gap in r²SCAN+rVV10 was typically 35 to 45% narrower than by G₀W₀ in our tests."], "caution": "Some of these results are doubtful; see the notes after them.", "values": {"electron_mass_mₑ": 2.4, "electron_masses_by_direction_mₑ": {"at 16° from [1−1−1]": 1.4, "at 19° from [111]": 2.5, "at 16° from [01−1]": 6.3}, "electron_density_of_states_mass_mₑ": 2.5, "effective_density_of_conduction_states_at_300_K_per_cm3": 9.9e+19, "conduction_bottom_at": "zone-boundary point k = (0.5, 0, −0.5)", "distance_to_the_next_conduction_band_eV": 0.08, "hole_mass_mₑ": 4.5, "hole_masses_by_direction_mₑ": {"at 4° from the normal to the ac plane": 2.7, "at 13° from c": 5.9, "at 15° from the normal to the bc plane": 7.8}, "hole_density_of_states_mass_mₑ": 5.7, "effective_density_of_valence_states_at_300_K_per_cm3": 3.4e+20, "valence_top_at": "near k = (0.24, 0.5, −0.13)", "distance_to_the_next_valence_band_eV": 0.03}, "structure": {"cell": {"a": 6.21, "b": 7.888, "c": 9.637, "alpha": 97.35, "beta": 93.7, "gamma": 91.36}, "sites": [["C", "2i", 0.0329, 0.283, 0.0586], ["C", "2i", 0.0332, 0.2142, 0.9158], ["C", "2i", 0.1603, 0.7687, 0.1578], ["C", "2i", 0.1611, 0.648, 0.9078], ["C", "2i", 0.2483, 0.2087, 0.3975], ["C", "2i", 0.3421, 0.0586, 0.3501], ["C", "2i", 0.3723, 0.3547, 0.3758], ["C", "2i", 0.4404, 0.6861, 0.6875], ["H", "2i", 0.0932, 0.213, 0.4427], ["H", "2i", 0.1696, 0.2824, 0.1339], ["H", "2i", 0.1699, 0.1535, 0.8688], ["H", "2i", 0.324, 0.4853, 0.4018], ["Se", "2i", 0.2266, 0.5292, 0.7322], ["Se", "2i", 0.2313, 0.8329, 0.3529], ["S", "2i", 0.343, 0.6663, 0.0521], ["S", "2i", 0.413, 0.9042, 0.7169]], "relaxed_in": "r²SCAN+rVV10", "starting_structure": "a measured one from the Crystallography Open Database"}, "ground_state": {"method": "r²SCAN+rVV10", "program": "dft", "energy_above_hull_meV_per_atom": 318, "magnetic_order": "none"}, "notes_on_the_results": {"on_the_method": {"known_error": "We have no test on crystals of molecules or on bands as narrow as its holes', whose masses depend strongly on the functional, and whose real carriers often hop as small polarons."}}, "run_times": {"this_property": ["r²SCAN+rVV10 single point with band energies, 6 runs (32 atoms, 24 k-points): from 6 s (bands at 1 k-point) to 34 s (bands at 320 k-points) on 16 vCPUs (AMD EPYC), summing to 2.1 min.", "BoltzTraP2, band interpolation and Boltzmann transport (32 atoms, 6 bands, 477 irreducible k-points): 5 s on 4 vCPUs (AMD EPYC).", "Together these used 34 vCPU-minutes."]}}